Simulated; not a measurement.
{"formula": "Ca(OH)2", "space_group": "P-3m1", "property": "band gap under pressure", "method": {"name": "r²SCAN+rVV10, from cells of slightly less and more volume with the shape and atoms relaxed, at 0 K", "program": "dft", "known_error": "In our tests of r²SCAN on nine mostly stiff crystals without moments, the gap's dE/d ln V was on average 1.0 eV from the measured one and its dE/dP 7 meV per GPa, though a soft crystal's error per GPa can be many times that."}, "notes": ["Its molecules, chains or layers are only weakly bound to one another, so the modulus, and any slope per GPa, is rough.", "The remaining notes are on the crystal's structure and ground state.", "The gap in r²SCAN+rVV10 is typically 20 to 30% too narrow, by our tests."], "structure": {"cell": {"a": 3.568, "c": 4.761}, "sites": [["Ca", "1a", 0, 0, 0], ["O", "2d", "1/3", "2/3", 0.2403], ["H", "2d", "1/3", "2/3", 0.4426]], "relaxed_in": "r²SCAN+rVV10", "starting_structure": "a measured one from the Crystallography Open Database"}, "values": {"gap_slope_with_pressure_meV_per_GPa": 106, "gap_slope_with_log_volume_eV": -4.19, "least_direct_gap_slope_with_log_volume_eV": -4.19, "hydrostatic_bulk_modulus_GPa": 39.6}, "measured": ["The measured bulk modulus is 32.2 GPa, a Hill average, with a Reuss bound of 27.0 GPa, at room temperature, from elastic constants by Brillouin spectroscopy, on a single crystal (Breuer et al., 2020).", "Crystals usually soften as they warm, so a modulus that is measured at room temperature tends to lie below the true one at 0 K.", "Measured: bulk modulus 33 GPa.", "Measured: bulk modulus 39.6 GPa (trigonal portlandite (brucite group), single crystal, Brillouin spectroscopy).", "Measured: bulk modulus 37.8 GPa (powder, static compression)."], "ground_state": {"method": "r²SCAN+rVV10", "program": "dft", "energy_above_hull_meV_per_atom": 0, "band_gap_eV": 4.91, "magnetic_order": "none"}, "notes_on_the_results": {"notes": ["With 2% less and more volume (steps of 0.02 in ln V), and the shape and atoms relaxed, the pressure changes by +0.85 and −0.74 GPa, which is a bulk modulus of 39.6 GPa. Each 1% of volume changes a by 0.20% and c by 0.61%.", "The r²SCAN+rVV10 gap changes by +84 meV when squeezed and by −83 meV when stretched, so dE/d ln V is −4.19 eV and dE/dP is 105.8 meV per GPa.", "The gap stays direct, so the least direct gap has nearly the same slope."]}, "run_times": {"this_property": ["r²SCAN+rVV10 relaxation in a fixed cell, 5 runs (5 atoms, 864 k-points): from 7 s (1 step) to 11 s (5 steps) on 4 vCPUs (AMD EPYC), summing to 45 s.", "r²SCAN+rVV10 single point with band energies, 3 runs (5 atoms, 240 k-points, bands at 60 k-points): 6 to 7 s each on 4 vCPUs (AMD EPYC), summing to 19 s.", "Together these used 4.3 vCPU-minutes."]}}